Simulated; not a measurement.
{"formula": "CoPd2Pt6", "space_group": "P-6m2", "property": "Bader charges", "method": {"name": "r²SCAN, with Bader's analysis of the density", "program": "our DFT code", "known_error": "In our tests on over 100 crystals, our DFT code's and VASP's mean charges of an element differed by 0.01 e in the median, and by about 0.3 e at most, in perchlorates, where our DFT code's match a calculation with all the electrons."}, "notes": ["Sites are numbered by element in the order of the structure's list, and are given only where an element's atoms differ by 0.05 e or more.", "A Bader charge is not an oxidation state: in a salt it's usually smaller, and in an alloy it also counts how the atoms share the space.", "Our own script averages the atoms' charges, and gives any maximum of the density on a bond between two like atoms of a non-metal or metalloid to those atoms.", "Electrons between the atoms, as in an electride, count as an atom's unless the density has a maximum there.", "The values leave out spin–orbit coupling.", "The remaining notes are on the crystal's structure and ground state.", "r²SCAN puts the magnetic metals Cr, Fe and Co too low in energy beside many of their compounds, so one that has been made can seem unstable, most of all where that element is among its competing phases.", "r²SCAN can give a metal moments that are too large, or that the real one lacks, and can choose the wrong order."], "values": {"mean_charges_e": {"Co": 0.57, "Pd": 0.09, "Pt": -0.12}, "charges_of_unlike_sites_e": {"Pt1": -0.09, "Pt2": -0.04, "Pt3": -0.25}, "mean_basin_volumes_Å3": {"Co": 10.4, "Pd": 14.2, "Pt": 16.0}}, "structure": {"cell": {"a": 2.725, "c": 21.004}, "sites": [["Co", "1a", 0, 0, 0], ["Pd", "2h", "1/3", "2/3", 0.3266], ["Pt", "2g", 0, 0, 0.2142], ["Pt", "2g", 0, 0, 0.4378], ["Pt", "2h", "1/3", "2/3", 0.0988]], "relaxed_in": "r²SCAN", "starting_structure": "a calculated one from the Alexandria database"}, "ground_state": {"method": "r²SCAN", "program": "our DFT code", "energy_above_hull_meV_per_atom": 73, "magnetic_order": "antiferromagnetic"}, "run_times": {"this_property": ["Our DFT code, r²SCAN single point with Bader charges (18 atoms, 648 k-points, spin-polarised): 63 s on 16 vCPUs (AMD EPYC)."]}}